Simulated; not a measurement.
{"material": "amorphous Sb₄₆S₅₄", "nominal_atomic_percent": {"S": 54.0, "Sb": 46.0}, "how_its_cells_were_made": "A learned potential (a NEP) cooled 6 melts of about 100 atoms (starting temperature 1200 K) at 0.7 to 2.1 K/ps, under 0.3 GPa, and another, PET-MAD, annealed them. VASP, in r²SCAN+rVV10 without spin, then relaxed each glass's atoms and volume at 0 K. The melts were cooled under a load, which was chosen to bring six trial glasses near their measured densities. So fast a quench leaves more disorder than a real glass has, and the composition may really crystallise or unmix.", "cell": "Number 1 of 6. One cell's values scatter about the glass's.", "atoms_in_the_cell": {"S": 54, "Sb": 46}, "structure": {"method": "A learned potential's quench, last relaxed in r²SCAN+rVV10 by our DFT code.", "cubic_cell_side_angstrom": 14.324, "positions_angstrom": {"S": [[2.71, 13.82, 0.71], [7.99, 2.09, 13.7], [12.77, 13.19, 7.47], [4.53, 4.56, 0.45], [5.22, 6.97, 12.28], [13.73, 6.55, 7.64], [6.95, 2.57, 4.62], [1.14, 6.02, 12.77], [6.69, 0.24, 7.29], [6.86, 2.21, 10.18], [5.88, 4.1, 7.54], [14.05, 11.73, 2.07], [1.31, 5.82, 2.47], [11.31, 0.95, 12.72], [11.53, 8.92, 1.56], [2.54, 0.37, 6.7], [8.04, 6.48, 9.82], [10.88, 12.31, 0.34], [10.83, 3.59, 1.04], [10.21, 11.44, 9.15], [8.52, 10.48, 2.82], [4.64, 12.94, 9.88], [12.8, 4.01, 3.58], [1.96, 3.74, 7.22], [10.17, 0.74, 9.5], [12.84, 7.38, 4.27], [6.07, 7.71, 2.78], [5.47, 9.38, 9.99], [8.03, 11.03, 13.18], [3.54, 2.05, 3.04], [5.83, 7.8, 6.55], [12.56, 12.64, 11.23], [11.22, 8.05, 9.67], [4.06, 1.65, 11.93], [3.38, 10.88, 7.28], [2.63, 8.4, 0.57], [6.17, 13.84, 13.24], [8.14, 5.54, 13.98], [14.31, 9.16, 12.04], [0.68, 0.46, 12.23], [8.88, 13.83, 4.21], [9.19, 7.72, 5.14], [3.31, 12.69, 4.2], [0.16, 2.42, 0.92], [1.02, 12.57, 9.15], [13.57, 3.56, 11.71], [4.28, 5.2, 4.44], [13.78, 1.51, 5.49], [3.56, 4.37, 10.54], [11.87, 3.67, 7.78], [1.93, 7.78, 5.28], [4.41, 10.75, 13.41], [2.55, 7.25, 8.88], [11.62, 6.7, 13.16]], "Sb": [[9.65, 3.75, 13.13], [4.79, 2.11, 0.88], [13.46, 6.9, 11.5], [4.46, 2.24, 9.57], [13.45, 4.6, 1.28], [8.43, 8.1, 2.13], [6.41, 10.11, 6.06], [0.39, 7.94, 1.5], [10.24, 5.29, 6.82], [8.08, 8.55, 13.57], [10.1, 13.09, 11.04], [7.44, 2.78, 1.87], [11.42, 2.09, 5.95], [0.35, 5.77, 4.84], [7.71, 2.45, 7.91], [1.25, 2.77, 12.93], [9.2, 10.14, 5.22], [8.53, 0.14, 1.74], [11.6, 11.23, 2.4], [3.99, 13.52, 12.19], [0.66, 9.9, 3.68], [12.75, 11.33, 9.13], [12.6, 14.14, 0.2], [0.64, 1.64, 7.62], [6.27, 11.83, 0.31], [6.01, 4.71, 12.83], [2.29, 11.32, 0.38], [1.52, 12.43, 6.64], [4.63, 3.12, 5.59], [10.44, 13.92, 7.32], [6.53, 6.28, 4.71], [8.93, 8.72, 10.3], [11.07, 1.4, 2.15], [3.02, 11.11, 9.71], [11.59, 7.8, 7.23], [6.59, 0.13, 4.84], [1.51, 5.02, 9.34], [0.97, 8.45, 7.44], [13.07, 1.19, 10.92], [10.96, 5.79, 3.98], [2.29, 8.16, 12.43], [5.61, 6.88, 9.76], [7.24, 10.61, 8.81], [3.37, 10.56, 2.95], [10.95, 9.06, 13.47], [1.97, 0.11, 2.93]]}}, "density": {"method": "The volume that VASP's r²SCAN+rVV10 gave after the learned potential's quench.", "known_error": "It was about 4% under the measured density in 32 chalcogenide glasses and films.", "g_per_cm3": 4.14}, "thermal_conductivity": {"method": "Calculated by the harmonic theory of Allen and Feldman, in r²SCAN+rVV10 without spin, by our plane-wave PAW DFT code. That relaxed the cell's atoms again at its volume, to 0.003 eV/Å, and found its force constants by perturbation theory, at 300 eV and Γ. They were interpolated to 4×4×4 wavevectors, with the long-ranged forces of the Born charges. A mode's diffusivity sums its couplings to the others by the heat flux, and we gave that sum's delta function a Gaussian's standard deviation of 0.45 meV, which is four spacings of the lower half of the modes. The modes have Bose–Einstein statistics, and the structure is frozen at every temperature. Anharmonicity, the long free paths of sound waves, any electrons' heat and a film's interfaces are left out.", "known_error": "It usually reads low, and it failed its check on changes. For about 35 chalcogenide glasses and films at room temperature, it gave a median of about 0.75 of the measured value, and 0.6 to 1.15 for eight in ten. Most bulk selenides read about 0.7, as did Ge₂Sb₂Te₅, the best-measured film, while one laboratory's films and two Te-rich glasses mostly read high. It followed the changes among bulk Ge–Ga–Se glasses, but among like tellurides it did worse than assuming none. Other temperatures are unchecked, and many such glasses soften or crystallise below 600 K.", "at_300_k_w_per_m_k": 0.173, "along_x_y_and_z_at_300_k_w_per_m_k": [0.166, 0.179, 0.176], "by_temperature_w_per_m_k": {"100 K": 0.136, "150 K": 0.155, "200 K": 0.165, "250 K": 0.17, "300 K": 0.173, "400 K": 0.177, "500 K": 0.179, "600 K": 0.18}}, "dielectric_response": {"method": "Perturbation theory in r²SCAN+rVV10 by our DFT code, on one shifted k-point, with the ions' part from the harmonic modes at Γ. One soft mode can dominate that part in a cell.", "known_error": "These weren't checked against measurements, and defect levels in a quenched cell's gap can inflate them. In 99 chalcogenide cells the electronic constant was a median 6% above that of a method in VASP, and the static one 9%. In this cell, the program warned that the k-points may be too few for this response.", "electronic_dielectric_constant": 8.59, "static_dielectric_constant": 18.0, "mean_born_charges_e": {"S": -2.08, "Sb": 2.44}}, "notes_on_the_results": {"remarks": ["1 of the 6 melts showed Bragg peaks at first, and ended amorphous only when cooled again, faster."]}, "run_times": ["r²SCAN+rVV10 relaxation, perturbation theory with a field and Allen–Feldman sums in our DFT code (100 atoms): 829 s on 16 vCPUs (AMD EPYC)."]}